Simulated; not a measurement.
{"formula": "HfAuIn2", "space_group": "P4/mmm", "property": "electric field gradients and quadrupole couplings", "method": {"name": "r²SCAN", "program": "dft", "known_error": "These runs use's own PAW data, which differ from the ground state's."}, "notes": ["The gradients are for atoms at rest. Vzz is the tensor's principal value of largest size. A coupling is the size of eQVzz/h, for the isotope's tabulated quadrupole moment Q (Stone, IAEA, INDC(NDS)-0833, 2021).", "Spin–orbit coupling is left out, which can move the gradients at and beside Hf, Au and In. In our tests it moved some heavy elements' by next to nothing, and Bi's in Bi₂Se₃ by over half."], "caution": "Some of these results are doubtful; see the notes after them.", "values": {"sites": {"Hf": {"Vzz_1e21_V_per_m2": 3.69, "asymmetry": 0.0, "isotope": "177Hf", "quadrupole_coupling_size_MHz": 301, "highest_NQR_line_MHz": 64.4}, "Au": {"Vzz_1e21_V_per_m2": 18.0, "asymmetry": 0.0, "Vzz_axis": "along c", "isotope": "197Au", "quadrupole_coupling_size_MHz": 238, "highest_NQR_line_MHz": 119}, "In": {"Vzz_1e21_V_per_m2": 15.5, "asymmetry": 0.01, "isotope": "115In", "quadrupole_coupling_size_MHz": 289, "highest_NQR_line_MHz": 48.1}}}, "structure": {"cell": {"a": 4.374, "c": 4.239}, "sites": [["Hf", "1a", 0, 0, 0], ["Au", "1c", 0.5, 0.5, 0], ["In", "2e", 0, 0.5, 0.5]], "relaxed_in": "r²SCAN", "starting_structure": "a calculated one from the Alexandria database"}, "ground_state": {"method": "r²SCAN", "program": "dft", "energy_above_hull_meV_per_atom": 92, "magnetic_order": "none"}, "notes_on_the_results": {"notes": ["By Löwdin's projections in the DFT code, Au's d orbitals hold 9.60 electrons, and dxy + dx²−y² − (dxz + dyz)/2 − dz² is −0.05, with z along the axis of Vzz. These counts move charge from anions to cations, so they compare only between sites with like neighbours, and to about 0.03 electron. A positive imbalance makes Vzz more positive, but uneven p orbitals, which aren't counted, often outweigh it.", "The gradient at Au is less sure than the known error says. Those of linear gold(I) were 11 to 38% too small, and those of square-planar gold(III) up to 1.9 mm/s off, most of all where the measured one is near zero.", "At Hf and In, a coarser mesh of k-points may change the gradient by up to a quarter, or by 0.04 × 10²¹ V/m² where it is small."]}, "run_times": {"this_property": ["r²SCAN single point with electric field gradients (4 atoms, 12,312 k-points): 43 s on 4 vCPUs (Intel Xeon).", "r²SCAN single point with electric field gradients on a coarser k-mesh as a check (4 atoms, 4,732 k-points): 17 s on 4 vCPUs (Intel Xeon).", "r²SCAN single point (4 atoms, 2,592 k-points): 32 s on 4 vCPUs (Intel Xeon).", "Together these used 6.1 vCPU-minutes."]}}